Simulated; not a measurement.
{"formula": "Ca3PtSb2", "space_group": "Pnma", "property": "Bader charges", "method": {"name": "r²SCAN+rVV10, with Bader's analysis of the density", "program": "our DFT code", "known_error": "In our tests on over 100 crystals, our DFT code's and VASP's mean charges of an element differed by 0.01 e in the median, and by about 0.3 e at most, in perchlorates, where our DFT code's match a calculation with all the electrons."}, "notes": ["Sites are numbered by element in the order of the structure's list, and are given only where an element's atoms differ by 0.05 e or more.", "A Bader charge is not an oxidation state: in a salt it's usually smaller, and in an alloy it also counts how the atoms share the space.", "Our own script averages the atoms' charges, and gives any maximum of the density on a bond between two like atoms of a non-metal or metalloid to those atoms.", "The values leave out spin–orbit coupling.", "The remaining notes are on the crystal's structure and ground state.", "The ground state's band edges weren't searched for again with spin–orbit coupling, so its gap with that may be too wide. The ground state's two gaps alone don't show whether spin–orbit coupling has inverted the bands.", "Without spin–orbit coupling, a narrow gap in r²SCAN+rVV10 of a compound of Sb, Te, Hg or Tl can be too wide as well as too narrow."], "structure": {"cell": {"a": 12.231, "b": 4.546, "c": 11.789}, "sites": [["Ca", "4c", 0.0544, 0.25, 0.1219], ["Ca", "4c", 0.2303, 0.25, 0.7985], ["Ca", "4c", 0.3819, 0.25, 0.0488], ["Pt", "4c", 0.1225, 0.25, 0.3653], ["Sb", "4c", 0.3054, 0.25, 0.4977], ["Sb", "4c", 0.4924, 0.25, 0.8058]], "relaxed_in": "r²SCAN+rVV10", "starting_structure": "a calculated one from the Alexandria database"}, "values": {"mean_charges_e": {"Ca": 1.39, "Pt": -1.41, "Sb": -1.38}, "charges_of_unlike_sites_e": {"Sb1": -1.59, "Sb2": -1.17}, "mean_basin_volumes_Å3": {"Ca": 15.2, "Pt": 30.4, "Sb": 43.9}}, "ground_state": {"method": "r²SCAN+rVV10", "program": "our DFT code", "energy_above_hull_meV_per_atom": 6, "magnetic_order": "none"}, "run_times": {"this_property": ["Our DFT code, r²SCAN+rVV10 single point with Bader charges (24 atoms, 144 k-points): 27 s on 16 vCPUs (AMD EPYC)."]}}